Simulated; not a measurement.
{"formula": "CoPdSn4", "space_group": "P4/mmm", "property": "Bader charges", "method": {"name": "r²SCAN, with Bader's analysis of the density", "program": "our DFT code", "known_error": "In our tests on over 100 crystals, our DFT code's and VASP's mean charges of an element differed by 0.01 e in the median, and by about 0.3 e at most, in perchlorates, where our DFT code's match a calculation with all the electrons."}, "notes": ["A Bader charge is not an oxidation state: in a salt it's usually smaller, and in an alloy it also counts how the atoms share the space.", "Our own script averages the atoms' charges, and gives any maximum of the density on a bond between two like atoms of a non-metal or metalloid to those atoms.", "Electrons between the atoms, as in an electride, count as an atom's unless the density has a maximum there.", "The values leave out spin–orbit coupling.", "The remaining notes are on the crystal's structure and ground state.", "r²SCAN puts the magnetic metals Cr, Fe and Co too low in energy beside many of their compounds, so one that has been made can seem unstable, most of all where that element is among its competing phases. r²SCAN puts grey tin, the reference for Sn, about 0.1 eV per atom too far below white tin, the metal (against the real difference in Mehl et al., arXiv:2010.07168). So a metal's formation energy can be about 0.1 eV too high for each Sn atom, as our fit to measured intermetallics also finds, with a wide scatter. That changes its energy above the hull only where elemental Sn is a competing phase."], "caution": "The crystal's structure or ground state is in some doubt; see the notes after the results.", "values": {"mean_charges_e": {"Co": -0.46, "Pd": -0.86, "Sn": 0.33}, "mean_basin_volumes_Å3": {"Co": 15.1, "Pd": 20.7, "Sn": 22.4}}, "structure": {"cell": {"a": 4.434, "c": 6.388}, "sites": [["Co", "1a", 0, 0, 0], ["Pd", "1d", 0.5, 0.5, 0.5], ["Sn", "4i", 0, 0.5, 0.2378]], "relaxed_in": "r²SCAN", "starting_structure": "a calculated one from the Alexandria database"}, "ground_state": {"method": "r²SCAN", "program": "our DFT code", "energy_above_hull_meV_per_atom": 29, "magnetic_order": "antiferromagnetic", "kind_of_order_is_decided_in_this_method": false}, "notes_on_the_results": {"notes": ["The remaining notes are on the crystal's structure and ground state.", "The magnetic order is undecided, since the lowest states are too close to rank with confidence. Only some starts reach its moments, and DFT often gives such a metal moments that the real one lacks, so this one's may not be real."]}, "run_times": {"this_property": ["Our DFT code, r²SCAN single point with Bader charges (12 atoms, 400 k-points, spin-polarised): 31 s on 16 vCPUs (AMD EPYC)."]}}